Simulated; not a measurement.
{"formula": "BaMoO4", "space_group": "I4_1/a", "property": "the optical frequencies, with the atoms that move in each", "method": {"name": "lattice dynamics at Γ, starting from the crystal as relaxed in PBEsol", "program": "our DFT code", "run_in": "PBEsol", "as_run": ["Our DFT code calculated the vibrations at Γ by perturbation theory in PBEsol, for the relaxed crystal."], "in_general": "The harmonic frequencies at the zone centre of the primitive cell are calculated in the ground state's own method and magnetic order, for a metal or an insulator. They leave out the longitudinal shift, anharmonicity and the rest of the zone, so they can't show that a crystal is stable. Against 15 or more crystals' measurements, r²SCAN's and HSE06's highest frequency was typically 2 or 3% off, more if soft. Our DFT code gives the force constants, or VASP the forces on displaced atoms, from which our own scripts take them. The scripts impose the crystal's symmetry and the acoustic sum rule, and find the modes."}, "notes": ["Our DFT code calculated the vibrations at Γ by perturbation theory in PBEsol, for the relaxed crystal."], "values": {"lowest_optical_vibration_at_Γ_in_cm⁻¹": 75, "highest_vibration_at_Γ_without_the_longitudinal_shift_in_cm⁻¹": 892}, "structure": {"origin_choice": 2, "cell": {"a": 5.574, "c": 12.637}, "sites": [["Ba", "4a", 0, 0.25, 0.125], ["Mo", "4b", 0, 0.25, 0.625], ["O", "16f", 0.1238, 0.0167, 0.7033]], "relaxed_in": "PBEsol", "starting_structure": "a measured one from the Crystallography Open Database"}, "notes_on_the_results": {"notes": ["Optical vibrations at Γ in cm⁻¹, each with the element that has the largest share of its kinetic energy: 75 (56% Mo), 80 (×2, 68% Ba), 100 (×2, 66% O), 109 (×2, 40% Mo), 124 (53% Ba), 131 (78% Ba), 140 (×2, 52% O), 149 (100% O), 192 (×2, 83% O), 198 (100% O), 271 (86% O), 308 (×2, 83% O), 314 (100% O), 316 (100% O), 338 (92% O), 349 (×2, 89% O), 362 (97% O), 367 (100% O), 792 (×2, 78% O), 794 (81% O), 805 (×2, 78% O), 832 (78% O), 891 (100% O), 892 (100% O). In a polar crystal these are the transverse frequencies.", "Each element's frequency in cm⁻¹, if one of its atoms moved in every primitive cell, all in step, with the other atoms held, as a root mean square over sites and directions: Ba 99, Mo 400 and O 492. The root mean square of all the frequencies at Γ, with the three acoustic ones as zero, is 435 cm⁻¹."]}, "run_times": {"this_calculation": ["Our DFT code, PBEsol DFPT Γ-point phonons with their ground state (12 atoms, 4×4×4 k-mesh): 65 s on 16 vCPUs (Intel Xeon)."]}}